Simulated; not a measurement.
{"formula": "Sr2AgUS5", "space_group": "Cmc2_1", "property": "band gap", "method": {"name": "HSE06, without phonons or spin–orbit coupling", "program": "dft", "known_error": "We have no test on such magnets, and in our tests on four magnetic dioxides of actinides HSE06 missed the measured gap by 0.3 eV on average."}, "notes": ["Whether the gap is direct is judged in the zone of the magnetic cell, which is twice as large as the crystal's primitive cell and folds its bands.", "Spin–orbit coupling, which is left out, splits a partly filled f shell, and may change this gap markedly.", "The remaining notes are on the crystal's structure and ground state.", "A partly filled 5f shell has several states in r²SCAN, and a calculation can end in one that is up to 0.1 eV per atom above the lowest, with another gap and another ranking of the magnetic orders.", "The ground state's moments on uranium are the spins alone, without the orbital moments that spin–orbit coupling brings. The real moments on uranium, and their order, may be quite different, or they may vanish.", "r²SCAN puts the filled 5f levels of uranium too high and the empty ones too low, so the real gap may be much wider than r²SCAN's.", "r²SCAN+rVV10 can choose the wrong magnetic order, or give one to a crystal that really has none."], "caution": "The crystal's structure or ground state is in some doubt; see the notes after the results.", "values": {"band_gap_eV": 1.38, "gap_type": "indirect", "least_direct_gap_eV": 1.48, "band_gap_with_spin_orbit_eV": null}, "structure": {"cell": {"a": 4.081, "b": 17.143, "c": 12.458}, "sites": [["Ag", "4a", 0, 0.0571, 0], ["Sr", "4a", 0, 0.381, 0.1314], ["Sr", "4a", 0, 0.4017, 0.7665], ["U", "4a", 0, 0.2897, 0.4261], ["S", "4a", 0, 0.0033, 0.6778], ["S", "4a", 0, 0.1395, 0.4426], ["S", "4a", 0, 0.205, 0.0666], ["S", "4a", 0, 0.2207, 0.7847], ["S", "4a", 0, 0.4337, 0.3849]], "relaxed_in": "r²SCAN+rVV10", "starting_structure": "a calculated one from the Alexandria database"}, "ground_state": {"method": "r²SCAN+rVV10", "program": "dft", "energy_above_hull_meV_per_atom": 13, "band_gap_eV": 0.49, "band_gap_with_spin_orbit_eV": 0.37, "magnetic_order": "antiferromagnetic"}, "notes_on_the_results": {"notes": ["HSE06 with spin–orbit coupling isn't set up here for magnets. The change that the coupling makes in r²SCAN+rVV10 would leave a gap of 1.26 eV, but what it does to this partly filled shell there needn't hold in HSE06.", "The remaining notes are on the crystal's structure and ground state.", "The ground state's band edges weren't searched for again with spin–orbit coupling, so its gap with that may be too wide."]}, "run_times": {"this_property": ["HSE06 single point with band energies, 2 runs (36 atoms, 8 k-points, bands at 8 k-points, spin-polarised): 29 to 31 min each on 32 vCPUs (Intel Xeon).", "PBEsol+U single point, 2 runs (36 atoms, 4 k-points, spin-polarised): 73 s to 2.5 min each on 4 vCPUs (Intel Xeon).", "PBEsol+U search for the lowest filling of the orbitals (36 atoms, 4 k-points, spin-polarised, light settings): 1.8 min on 4 vCPUs (Intel Xeon).", "Together these used 33 vCPU-hours."]}}